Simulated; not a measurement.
{"formula": "Tm(SeO3)Cl", "space_group": "Pnma", "property": "elastic stiffness", "method": {"name": "r²SCAN, from the stresses under strains of about 1% with the atoms relaxed, at 0 K", "program": "our DFT code", "known_error": "In our tests of r²SCAN on semiconductors and insulators without moments, the bulk modulus was typically 6% from the measured one (167 crystals), and the shear modulus 4%, mostly too high (57)."}, "notes": ["The constants are the independent ones, in Voigt's notation, with x along a and y in the plane of a and b.", "The first three moduli are a polycrystal's, as Hill's means of Reuss's and Voigt's bounds, and they give the sound speeds and the Debye temperature. The hydrostatic bulk modulus is a single crystal's, in the limit of zero pressure. The minimum conductivity is Cahill's estimate of what vibrations alone would carry in the same solid fully disordered, at high temperature, and isn't the crystal's.", "An elastically stable crystal can still have unstable vibrations.", "With 4f held in the core, any softening from those electrons' order or their response to a strain is left out. In our tests on 19 such crystals of trivalent lanthanides, eight of them elements, the bulk modulus was typically 4% from the measured one.", "The remaining notes are on the crystal's structure and ground state.", "Tm is calculated as trivalent, with its 4f electrons held in the core, so their moment and levels are left out. Its PAW file is pslibrary's, regenerated with an added f projector that was set by agreement with VASP.", "Tm's empty 4f level may really lie below the conduction band, and narrow the gap.", "The gap in r²SCAN is usually too narrow, unless a real 4f level lies inside it."], "caution": "Some of these results are doubtful; see the notes after them.", "structure": {"cell": {"a": 7.228, "b": 6.831, "c": 8.676}, "sites": [["Tm", "4c", 0.1002, 0.25, 0.0386], ["Se", "4c", 0.2103, 0.25, 0.6335], ["Cl", "4c", 0.4317, 0.25, 0.1861], ["O", "4c", 0.2496, 0.25, 0.8234], ["O", "8d", 0.1391, 0.5715, 0.0694]], "relaxed_in": "r²SCAN", "starting_structure": "a calculated one from the Materials Project"}, "values": {"bulk_modulus_GPa": 47.5, "shear_modulus_GPa": 24.8, "young_modulus_GPa": 63.4, "poisson_ratio": 0.28, "elastically_stable": true, "elastic_constants_GPa": {"C11": 41.5, "C12": 13.8, "C13": 41.3, "C22": 180, "C23": 29.1, "C33": 127, "C44": 23.9, "C55": 42.7, "C66": 7.4}, "density_g_per_cm3": 5.14, "hydrostatic_bulk_modulus_GPa": 37.5, "bulk_modulus_bounds_GPa": [37.5, 57.4], "shear_modulus_bounds_GPa": [17.2, 32.4], "universal_anisotropy_index": 4.9, "bulk_over_shear_modulus": 1.91, "young_moduli_along_x_y_z_GPa": [27.9, 173, 84.3], "linear_compressibilities_along_x_y_z_per_TPa": [23.4, 3.85, -0.64], "longitudinal_sound_speed_km_per_s": 3.96, "transverse_sound_speed_km_per_s": 2.2, "mean_sound_speed_km_per_s": 2.45, "debye_temperature_K": 279, "minimum_lattice_thermal_conductivity_W_per_m_K": 0.68}, "ground_state": {"method": "r²SCAN", "program": "our DFT code", "energy_above_hull_meV_per_atom": 0, "magnetic_order_without_4f_moments": "none"}, "notes_on_the_results": {"notes": ["The crystal is so anisotropic that its polycrystal's moduli are only a rough guide."]}, "run_times": {"this_property": ["Our DFT code, r²SCAN relaxation in a fixed cell for the elastic constants, 7 runs (24 atoms, 48 k-points): from 14 s (2 steps) to 34 s (6 steps) on 16 vCPUs (AMD EPYC), summing to 3.2 min."]}}